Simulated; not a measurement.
{"formula": "Nb2FeP", "space_group": "P2_1/m", "property": "orbital make-up of the electronic states", "method": {"name": "r²SCAN, with Löwdin's projections of the states", "program": "our DFT code", "known_error": "In our tests on 61 crystals, our DFT code and VASP agreed within 0.05 eV on a centre and 1 point on a share nine times in ten, but another choice of orbitals often changes a share by 10 to 60% of itself, and typically moves a centre by 0.1 eV, or by 0.3 for an early metal's d and 0.7 for a metal's p."}, "notes": ["Our DFT code projects the states on free atoms' orbitals, made orthogonal by Löwdin's method, and our own script averages over energy, so counts and shares are approximate.", "A shell's centre is the mean energy of the middle 80% of its filled states, over all its element's atoms, and its marks are the means around their 10% and 90% points. Its count includes its share of the bonds, so a formally empty shell has one too.", "Energies are from the Fermi level, and states are counted down to −12 eV, or −17 for Nb 4d and P 3p. A shell may have gaps between its marks, so its centre is a mean and needn't be a level. Weight in a distant band can pull a mark far out, and the centre too.", "Densities of states are of both spins, and are converged to about 5%, except beside narrow peaks and in dips. Those at the Fermi level are averaged over about 0.1 eV, so beside a steep edge they take in its tail.", "The rest of the states lies in shells that aren't named, such as most elements' outer s, or in no orbital, as between the atoms. Most metals' empty p shells aren't projected on, so their neighbours' counts and shares take in part of that weight.", "The remaining notes are on the crystal's structure and ground state.", "r²SCAN puts the magnetic metals Cr, Fe and Co too low in energy beside many of their compounds, so one that has been made can seem unstable, most of all where that element is among its competing phases.", "r²SCAN can give a metal moments that are too large, or that the real one lacks, and can choose the wrong order."], "values": {"filled_shells": {"Nb 4d": {"electrons_per_atom": 4.4, "centre_eV": -2.69, "lower_mark_eV": -6.2, "upper_mark_eV": -0.8}, "Fe 3d": {"electrons_per_atom": 6.8, "centre_eV": -2.4, "lower_mark_eV": -4.4, "upper_mark_eV": -0.8}, "P 3p": {"electrons_per_atom": 3.6, "centre_eV": -5.11, "lower_mark_eV": -6.6, "upper_mark_eV": -2.0}}, "states_at_the_fermi_level_per_eV_per_atom": 0.45, "mean_states_per_eV_per_atom_in_ranges_from_the_fermi_level": {"−1.5 to 0 eV": 0.79, "−0.3 to 0 eV": 0.47, "0 to 0.3 eV": 0.47, "0 to 1.5 eV": 0.68}, "shares_at_the_fermi_level_percent": {"Nb 4d": 48, "Fe 3d": 37, "P 3p": 7, "the rest": 7}, "states_at_the_fermi_level_per_eV_per_atom_of_its_element": {"Nb 4d": 0.43, "Fe 3d": 0.67, "P 3p": 0.12}}, "structure": {"cell": {"a": 4.985, "b": 3.574, "c": 7.074, "beta": 110.75}, "sites": [["Nb", "2e", 0.2193, 0.25, 0.4284], ["Nb", "2e", 0.7217, 0.25, 0.9268], ["Fe", "2e", 0.1335, 0.25, 0.795], ["P", "2e", 0.6393, 0.25, 0.2889]], "relaxed_in": "r²SCAN", "starting_structure": "a calculated one from the Alexandria database"}, "ground_state": {"method": "r²SCAN", "program": "our DFT code", "energy_above_hull_meV_per_atom": 117, "magnetic_order": "antiferromagnetic"}, "notes_on_the_results": {"notes": ["Within 1.5 eV of the Fermi level the density of states, per eV and atom and averaged over about 0.1 eV, is highest (1.15) at the lower end of that range. Within 1.5 eV of the Fermi level it is lowest (0.44) at +0.05 eV."]}, "run_times": {"this_property": ["Our DFT code, r²SCAN single point with density of states (16 atoms, 252 k-points, 1,440-point k-mesh for the density of states, spin-polarised): 3.7 min on 16 vCPUs (AMD EPYC)."]}}